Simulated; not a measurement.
{"formula": "Sc2Zr3Ni2", "space_group": "C2/m", "property": "electric field gradients and quadrupole couplings", "method": {"name": "r²SCAN", "program": "our DFT code", "known_error": "In our tests on 74 crystals, 83 quadrupole couplings of various elements lay typically 10% from the measured ones, and within 25% four times in five, though small ones can be far off."}, "notes": ["The gradients are for atoms at rest. Vzz is the tensor's principal value of largest size. A coupling is the size of eQVzz/h, for the isotope's tabulated quadrupole moment Q (Stone, IAEA, INDC(NDS)-0833, 2021). A site's number counts its element's sites in the structure's order.", "The gradient at Ni is less sure than the known error says. In our repeats of gradients over 0.3 × 10²¹ V/m² that passed our other checks, our DFT code's and VASP's sizes differed by over a quarter at 17 of 48 sites of Ni and 12 of 44 of Ir, against 4% of all others."], "caution": "Some of these results are doubtful; see the notes after them.", "values": {"sites": {"Sc": {"Vzz_1e21_V_per_m2": -1.0, "asymmetry": 0.53, "Vzz_axis": "at 41° to its shortest bond (to Ni)", "isotope": "45Sc", "quadrupole_coupling_size_MHz": 5.31, "highest_NQR_line_MHz": 1.11}, "Zr1": {"Vzz_1e21_V_per_m2": 8.91, "asymmetry": 0.49, "isotope": "91Zr", "quadrupole_coupling_size_MHz": 37.9, "highest_NQR_line_MHz": 10.9}, "Zr2": {"Vzz_1e21_V_per_m2": -3.11, "asymmetry": 0.37, "isotope": "91Zr", "quadrupole_coupling_size_MHz": 13.2, "highest_NQR_line_MHz": 3.87}, "Ni": {"Vzz_1e21_V_per_m2": 6.18, "asymmetry": 0.44, "isotope": "61Ni", "quadrupole_coupling_size_MHz": 24.2, "highest_NQR_line_MHz": 12.5}}}, "structure": {"cell": {"a": 11.09, "b": 3.299, "c": 8.179, "beta": 112.37}, "sites": [["Sc", "4i", 0.3433, 0, 0.1939], ["Zr", "2a", 0, 0, 0], ["Zr", "4i", 0.115, 0, 0.4383], ["Ni", "4i", 0.3408, 0, 0.7812]], "relaxed_in": "r²SCAN", "starting_structure": "a calculated one from the Alexandria database"}, "ground_state": {"method": "r²SCAN", "program": "our DFT code", "energy_above_hull_meV_per_atom": 66, "magnetic_order": "none"}, "notes_on_the_results": {"notes": ["At Zr1, Zr2 and Ni, a coarser mesh of k-points may change the gradient by up to a quarter, or by 0.04 × 10²¹ V/m² where it is small."]}, "run_times": {"this_property": ["Our DFT code, r²SCAN single point with electric field gradients, 2 runs (7 atoms): 14 s (1,458 k-points) and 31 s (2,904 k-points) on 16 vCPUs (AMD EPYC)."]}}